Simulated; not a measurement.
{"material": "amorphous Ta₆₈Si₃₂ oxide", "family": "amorphous high-κ oxides", "design": {"base": "Ta", "second": "Si", "second_percent": 32, "third": null, "third_percent": 0, "fourth": null, "fourth_percent": 0, "nitrogen": 0}, "nominal_atomic_percent": {"O": 70.06, "Si": 9.58, "Ta": 20.36}, "method": "One cell of this glass, which learned potentials quenched from the melt and DFT then relaxed. One cell's values scatter about the glass's. Springs kept the hot anions from pairing. So fast a quench leaves more disorder than a real glass has, and the composition may really crystallise or unmix. VASP then calculated the cells in r²SCAN+rVV10 at one k-point, without spin. A cell counts as relaxed if no force is over 0.15 eV/Å. A learned potential proposes how the ions follow a strain or a field, and directions in which it slides are pinned. That can leave one cell's modulus a fifth too high. The moduli are Voigt's averages, an upper bound. Neighbours are counted within 1.32 times the cation's usual distance to its three nearest anions, and their means are over the cations. The mean bond length averages each kind of bond's median. The formation energy is from the elements' crystals and molecules, whose runs had their own cutoff and k-meshes, with no correction. The electrons' responses are plain r²SCAN's. The spectrum is of independent electrons on a finer mesh, with the empty bands raised by HSE06's shift. Tauc's line is fitted where α is 30,000 to 200,000 per cm, and no gap is given where it ends well below the cells' lowest transitions. The index is at 633 nm, from ε∞ in a finite field, with that spectrum's dispersion.", "check_against_measurements": {"summary": "Against measurements on dense films and bulk glasses of oxides and oxynitrides, this method's mean error, and its root-mean-square error in a change, were: density 1% low and 5% (45 cases); Young's modulus 18% low and 21% (29 cases); index 1% high and 3% (34 cases); dielectric constant κ 3% low and 37% (76 cases); Tauc gap 13% low and 23% (31 cases, and 1 with no value). Over amorphous materials of all sorts, they were 1% high and 2% for 50 bond lengths, and 1% high and 13% for 53 coordination numbers. No formation energy or thermal conductivity was compared.", "properties": {"density": {"bar": "met", "least_change_taken_as_resolved": "12%"}, "Young's modulus": {"bar": "missed, with an error in a change of 21% (23% among films), against a bar of 11% and 64% for predicting no change", "least_change_taken_as_resolved": "26%"}, "refractive index": {"bar": "missed, with an error in a change of 4.1% among films, against a bar of 3.5% and 19% for predicting no change", "least_change_taken_as_resolved": "7%"}, "dielectric constant κ": {"bar": "missed, with an error in a change of 37% (45% among films), against a bar of 15% and 90% for predicting no change", "least_change_taken_as_resolved": "57%"}, "Tauc gap": {"bar": "missed, with an error in a change of 23%, against a bar of 9% and 39% for predicting no change", "least_change_taken_as_resolved": "26%"}, "mean bond length": {"bar": "missed, with an error in a change of 2.7% among films, against a bar of 2% and 22% for predicting no change", "least_change_taken_as_resolved": "4%"}, "mean coordination number": {"bar": "missed, with an error in a change of 13% (15% among films), against a bar of 10% and 69% for predicting no change", "least_change_taken_as_resolved": "17%"}}}, "atoms_in_the_cell": {"O": 68, "Si": 9, "Ta": 20}, "density_g_per_cm3": 6.2, "youngs_modulus_gpa": 76.67, "mean_coordination": 5.241, "mean_bond_length_angstrom": 1.874, "formation_energy_ev_per_atom": -2.994, "bulk_modulus_gpa": 54.8, "shear_modulus_gpa": 30.261, "failures": [], "structure_from_the_learned_potential": {"cubic_cell_side_angstrom": 11.029, "positions_angstrom": {"O": [[4.036, 9.623, 0.335], [5.181, 2.967, 10.707], [8.526, 4.233, 0.668], [5.318, 1.959, 8.244], [10.626, 3.384, 7.971], [7.07, 9.923, 0.43], [2.028, 6.262, 3.36], [8.612, 8.238, 5.153], [6.535, 10.747, 8.835], [4.854, 5.703, 4.18], [9.018, 1.357, 1.684], [3.045, 2.997, 9.239], [4.239, 8.007, 2.452], [2.739, 5.609, 5.571], [8.874, 6.055, 7.939], [6.865, 7.606, 1.807], [9.435, 7.19, 1.97], [4.362, 10.171, 6.041], [4.372, 3.379, 5.171], [6.796, 6.308, 6.333], [4.6, 3.444, 2.62], [0.54, 1.809, 9.952], [7.031, 10.271, 6.321], [4.184, 5.616, 7.427], [1.201, 1.124, 5.335], [3.077, 0.973, 7.07], [1.73, 5.289, 8.328], [5.635, 10.14, 2.821], [8.272, 1.506, 7.684], [2.087, 3.296, 4.075], [9.758, 9.162, 9.955], [10.665, 8.246, 7.504], [2.248, 3.426, 6.868], [7.581, 3.894, 7.389], [3.916, 5.503, 10.377], [5.607, 7.872, 10.481], [0.527, 8.564, 3.336], [4.072, 0.979, 4.255], [10.803, 10.695, 0.921], [6.453, 1.743, 5.545], [10.766, 0.59, 3.375], [8.492, 6.818, 10.521], [1.861, 9.593, 6.833], [2.97, 7.464, 9.256], [0.205, 6.84, 9.833], [10.953, 10.791, 8.13], [5.274, 7.898, 7.457], [1.702, 10.275, 10.19], [10.279, 6.333, 4.233], [7.962, 8.57, 8.249], [3.778, 9.973, 8.633], [9.3, 4.335, 5.501], [1.158, 4.495, 10.613], [10.135, 3.655, 3.164], [8.191, 5.101, 3.068], [5.814, 8.239, 4.956], [3.036, 4.939, 1.655], [6.177, 5.323, 1.101], [1.927, 7.482, 0.887], [9.001, 0.491, 10.022], [6.381, 5.726, 8.885], [9.723, 1.682, 5.565], [7.018, 2.577, 2.982], [9.088, 9.783, 2.78], [3.829, 0.86, 10.316], [10.593, 10.147, 5.611], [2.744, 9.834, 3.326], [3.392, 7.983, 4.901]], "Si": [[4.386, 2.14, 9.548], [9.866, 0.036, 2.163], [9.531, 4.948, 4.029], [7.371, 5.469, 7.631], [2.704, 4.995, 7.066], [10.758, 0.608, 4.96], [3.228, 10.383, 7.177], [3.318, 10.371, 10.146], [0.252, 9.658, 7.026]], "Ta": [[1.22, 3.4, 9.146], [5.436, 2.29, 4.057], [9.217, 3.017, 6.843], [6.614, 0.885, 7.296], [2.749, 2.102, 5.529], [9.781, 8.119, 3.555], [10.958, 11.02, 10.061], [4.673, 4.398, 0.793], [7.997, 6.201, 1.171], [4.37, 9.632, 4.188], [2.278, 7.96, 2.705], [4.894, 6.943, 9.087], [7.933, 10.024, 9.837], [5.584, 8.91, 1.285], [3.198, 4.731, 3.609], [4.605, 6.751, 5.697], [9.667, 7.444, 8.98], [7.211, 8.417, 6.358], [8.612, 3.139, 2.143], [1.953, 6.363, 10.371]]}}, "structure_relaxed_by_dft": {"cubic_cell_side_angstrom": 10.993, "positions_angstrom": {"O": [[4.01, 9.595, 0.367], [5.2, 2.938, 10.685], [8.527, 4.26, 0.642], [5.302, 1.933, 8.214], [10.597, 3.341, 7.915], [7.053, 9.941, 0.471], [2.003, 6.281, 3.352], [8.585, 8.153, 5.142], [6.506, 10.669, 8.799], [4.819, 5.685, 4.121], [8.971, 1.356, 1.68], [3.066, 3.029, 9.216], [4.245, 8.02, 2.494], [2.722, 5.592, 5.542], [8.834, 5.989, 7.919], [6.846, 7.597, 1.821], [9.432, 7.191, 1.94], [4.393, 10.16, 6.059], [4.36, 3.391, 5.183], [6.757, 6.243, 6.297], [4.533, 3.416, 2.6], [0.566, 1.772, 9.891], [7.048, 10.216, 6.277], [4.15, 5.616, 7.409], [1.165, 1.132, 5.37], [3.042, 0.97, 7.087], [1.694, 5.305, 8.303], [5.628, 10.165, 2.83], [8.248, 1.461, 7.673], [2.067, 3.284, 4.079], [9.743, 9.128, 9.896], [10.658, 8.175, 7.456], [2.231, 3.423, 6.871], [7.513, 3.833, 7.347], [3.922, 5.496, 10.333], [5.619, 7.894, 10.442], [0.529, 8.584, 3.302], [4.032, 1.003, 4.273], [10.752, 10.645, 0.908], [6.443, 1.721, 5.517], [10.753, 0.587, 3.347], [8.448, 6.842, 10.479], [1.875, 9.544, 6.797], [2.958, 7.454, 9.239], [0.201, 6.815, 9.839], [10.906, 10.741, 8.071], [5.278, 7.872, 7.422], [1.685, 10.195, 10.139], [10.307, 6.323, 4.206], [7.951, 8.512, 8.211], [3.783, 9.91, 8.62], [9.258, 4.33, 5.479], [1.15, 4.467, 10.577], [10.13, 3.653, 3.148], [8.197, 5.131, 3.05], [5.799, 8.196, 4.925], [3.002, 4.955, 1.622], [6.157, 5.302, 1.108], [1.947, 7.491, 0.889], [8.954, 0.478, 9.972], [6.342, 5.688, 8.862], [9.624, 1.641, 5.506], [6.999, 2.663, 2.996], [9.029, 9.766, 2.791], [3.786, 0.858, 10.275], [10.561, 10.08, 5.562], [2.744, 9.839, 3.364], [3.377, 7.973, 4.934]], "Si": [[4.38, 2.133, 9.523], [9.823, 0.038, 2.153], [9.533, 4.946, 4.017], [7.324, 5.412, 7.607], [2.667, 5.0, 7.046], [10.708, 0.595, 4.933], [3.228, 10.344, 7.173], [3.298, 10.323, 10.123], [0.262, 9.601, 6.981]], "Ta": [[1.221, 3.379, 9.093], [5.416, 2.314, 4.051], [9.169, 2.982, 6.803], [6.588, 0.85, 7.26], [2.736, 2.085, 5.523], [9.754, 8.103, 3.543], [10.918, 10.955, 10.007], [4.654, 4.37, 0.792], [7.979, 6.191, 1.169], [4.385, 9.614, 4.199], [2.274, 7.983, 2.705], [4.875, 6.936, 9.067], [7.9, 9.961, 9.819], [5.581, 8.912, 1.301], [3.154, 4.737, 3.585], [4.592, 6.709, 5.673], [9.648, 7.395, 8.933], [7.186, 8.36, 6.347], [8.602, 3.15, 2.118], [1.957, 6.329, 10.364]]}}, "run_times": ["melt and quench on the learned potential PET-MAD-S 1.6 (with VASP's single points, to correct its pressure), 6 runs (97 to 100 atoms): 3,244 to 8,329 s each on 4 vCPUs (AMD EPYC, Intel Xeon).", "r²SCAN+rVV10 relaxation in VASP, 6 runs (97 to 100 atoms): 412 to 1,150 s each on 16 vCPUs (AMD EPYC, Intel Xeon).", "r²SCAN response to a field in VASP, 4 runs (97 to 100 atoms): 1,161 to 3,184 s each on 16 vCPUs (AMD EPYC, Intel Xeon).", "r²SCAN+rVV10 force constants in VASP, 4 runs (97 to 100 atoms): 701 to 1,017 s each on 16 vCPUs (AMD EPYC).", "r²SCAN+rVV10 elastic constants in VASP, 6 runs (97 to 100 atoms): 760 to 1,826 s each on 16 vCPUs (AMD EPYC, Intel Xeon).", "HSE06 levels in VASP, 4 runs (97 to 100 atoms): 197 to 469 s each on 16 vCPUs (AMD EPYC, Intel Xeon).", "r²SCAN optical spectrum in VASP, 4 runs (97 to 100 atoms): 427 to 904 s each on 16 vCPUs (AMD EPYC, Intel Xeon).", "r²SCAN response to a field in VASP (again, by damped steps, as the Born charges had missed their sum rule) (97 atoms): 2,584 s on 16 vCPUs (AMD EPYC)."]}